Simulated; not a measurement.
{"formula": "Ag6AsCl12", "space_group": "R-3", "property": "electric field gradients and quadrupole couplings", "method": {"name": "r²SCAN+rVV10", "program": "dft", "known_error": "In our tests on 74 crystals, 83 quadrupole couplings of various elements lay typically 10% from the measured ones, and within 25% four times in five, though small ones can be far off."}, "notes": ["The gradients are for atoms at rest. Vzz is the tensor's principal value of largest size. A coupling is the size of eQVzz/h, for the isotope's tabulated quadrupole moment Q (Stone, IAEA, INDC(NDS)-0833, 2021). A site's number counts its element's sites in the structure's order."], "caution": "Some of these results are doubtful; see the notes after them.", "values": {"sites": {"Ag": {"Vzz_1e21_V_per_m2": -3.7, "asymmetry": 0.76}, "As": {"Vzz_1e21_V_per_m2": 0.99, "asymmetry": 0.0, "isotope": "75As", "quadrupole_coupling_size_MHz": 7.42, "highest_NQR_line_MHz": 3.71}, "Cl1": {"Vzz_1e21_V_per_m2": -14.5, "asymmetry": 0.94, "Vzz_axis": "at 78° to its shortest bond (to Ag)", "isotope": "35Cl", "quadrupole_coupling_size_MHz": 28.6, "highest_NQR_line_MHz": 16.3}, "Cl2": {"Vzz_1e21_V_per_m2": 13.0, "asymmetry": 0.98, "isotope": "35Cl", "quadrupole_coupling_size_MHz": 25.7, "highest_NQR_line_MHz": 14.7}}}, "structure": {"cell": {"a": 11.216, "c": 12.042}, "sites": [["Ag", "18f", 0.0218, 0.2616, 0.6508], ["As", "3a", 0, 0, 0], ["Cl", "18f", 0.0085, 0.1893, 0.3761], ["Cl", "18f", 0.0041, 0.1805, 0.8788]], "relaxed_in": "r²SCAN+rVV10", "starting_structure": "a calculated one from the Alexandria database"}, "ground_state": {"method": "r²SCAN+rVV10", "program": "dft", "energy_above_hull_meV_per_atom": 45, "magnetic_order": "none"}, "notes_on_the_results": {"notes": ["By Löwdin's projections, Cl1's p orbital along the axis of Vzz holds 1.97 electrons, and the two across it 1.76 each on average; Cl2's p orbital along the axis of Vzz holds 1.64 electrons, and the two across it 1.90 each on average. These counts move charge from anions to cations, so they compare only between sites with like neighbours, and to about 0.03 electron. In our tests such counts followed large changes of a gradient, but not always those of about 10%.", "At Ag and As, a coarser mesh of k-points may change the gradient by up to a quarter, or by 0.04 × 10²¹ V/m² where it is small.", "Where the asymmetry is near 1, Vzz's sign and axis say little.", "The remaining notes are on the crystal's structure and ground state.", "The crystal's relaxation moved far from the starting structure.", "The crystal's strongest bonds, judged by their lengths, formed layers before its relaxation, and now form a three-dimensional network.", "By the formula's charges, there are holes on its Ag or its anions, which r²SCAN+rVV10 may spread too far. So the real crystal may have moments or a gap, as most other salts with such holes do in our calculations."]}, "run_times": {"this_property": ["r²SCAN+rVV10 single point with electric field gradients, 2 runs (19 atoms): 8 s (196 k-points) and 39 s (540 k-points) on 16 vCPUs.", "r²SCAN+rVV10 single point (19 atoms, 196 k-points): 15 s on 16 vCPUs (Intel Xeon).", "Together these used 17 vCPU-minutes."]}}